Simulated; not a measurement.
{"material": "amorphous B₀.₉Ti₀.₁O₁.₅₅ on monolayer MoS₂", "family": "amorphous insulators on monolayer channels", "design": {"channel": "MoS2", "host": "B", "guest": "Ti", "share": 0.1, "nitrogen": 0}, "what": "one periodic stack of amorphous B₀.₉Ti₀.₁O₁.₅₅ and monolayer MoS₂, with two interfaces", "formula": "Mo12Ti5B50H8O89S24", "method": "A stack is periodic, with one perfect trigonal prismatic sheet of 12 formula units between the two faces of a film of the insulator. The film was melted and quenched alone by the learned potential PET-MAD, with every mass set to 25 u, and four hydrogens on each face, which extra anions balance (two H₂O in an oxide). Restraints kept it within 21 Å, the anions apart, and each hydrogen on an anion near its face. That potential, with D3's dispersion, laid the sheet on the film and set the stack's height. Then r²SCAN+rVV10 relaxed its atoms for up to about eight steps at Γ, and r²SCAN at one other k-point lined up the sheet and the film's middle by the potentials at their atoms. The insulator's edges are medians over 6 cells of the glass alone, which PET-MAD quenched and r²SCAN relaxed. They are from PBE0 with 1/ε∞ of exact exchange, in one snapshot of PET-MAD's zero-point and 300 K vibrations. The sheet is cut from the 2H crystal, as r²SCAN+rVV10 relaxes that. Its edges are the free sheet's in HSE06, each moved as spin–orbit coupling moves r²SCAN's. The code is our DFT code, but for the crystal, the spin–orbit shifts and the glass's ε∞, which are VASP's.", "check_against_measurements": {"summary": "This method failed its check, against 20 barriers for holes by photoemission on MoS₂ and WS₂ of one or more layers. A change of insulator was 1.31 eV off (root mean square), where 0.5 was allowed and predicting no change gives 1.28. The values were 1.0 eV off, and the worst, one each of TiO₂ and ZnO, 2.5 eV. Three changes of channel on silica were 0.95 eV off, against 0.57. Six conduction edges by internal photoemission were from 0.4 eV too low to 1.4 eV too high. These figures are from before hydrogen was tethered to the anions in the melt. The channel's gap, which the barrier for electrons subtracts, is unchecked, as are the density, the permittivity and the bonds.", "properties": {}}, "caveats": ["The barriers rest on the dipoles of the film's faces, which the potential and the assumed amount of hydrogen set, and the standard errors leave that out. The potential feels no long-range field, and nothing keeps a film unpolarised. So a stack's barriers are for the film's middle, between faces whose own can differ by 2 eV. An insulator that is grown on a sheet may meet it quite differently, and its screening of the sheet's gap isn't included.", "A stack has a gap if r²SCAN gives it over 0.3 eV at its one k-point. The others are averaged in, and the mean is unsound if they are the majority.", "By our own rule, a cell is partly crystallised if its cations' strongest Bragg peak is over half a perfect crystal's. Glassy ones have 0.15 to 0.4 of it, and some lie between.", "The hybrid's gaps of these glasses can miss those of real films by about 2 eV either way. Silica's is 9.9 eV against a measured 8.9 (Afanas'ev and Stesmans, 2000).", "The quick quench leaves defects in some films, such as molecules of water, or silicon with under four anions."], "this_stack": {"electron_barrier_ev": 1.841, "hole_barrier_ev": 4.743, "r2scan_gap_at_one_k_point_ev": 1.615}, "mean_of_all_stacks": {"electron_barrier_ev": 2.406, "hole_barrier_ev": 4.178, "percent_with_a_gap": 93.75}, "partly_crystallised": false, "strongest_bragg_peak_of_the_cations": 0.131, "closest_pair_across_without_hydrogen": {"atoms": "S–O", "angstrom": 2.94}, "hydrogens_on_no_anion": 0, "oxygens_with_two_or_more_hydrogens": 0, "quench_ps": 15.3, "structure_from_learned_potential": {"lattice_angstrom": [[11.0, 0.0, 0.0], [-5.5, 9.526, 0.0], [0.0, 0.0, 27.763]], "sites_fractional": [["Mo", 0.1729, 0.6593, 0.0549], ["S", 0.8394, 0.3251, 0.0003], ["S", 0.8396, 0.3259, 0.112], ["Mo", 0.3395, 0.9924, 0.055], ["S", 0.0057, 0.6586, 0.9992], ["S", 0.0074, 0.6598, 0.1109], ["Mo", 0.173, 0.1598, 0.0551], ["S", 0.8391, 0.8262, 0.9991], ["S", 0.8395, 0.8267, 0.1112], ["Mo", 0.3396, 0.4934, 0.0553], ["S", 0.0059, 0.1598, 0.9993], ["S", 0.0061, 0.1586, 0.1113], ["Mo", 0.5063, 0.8261, 0.0549], ["S", 0.1723, 0.4923, 0.9993], ["S", 0.1736, 0.4942, 0.1114], ["Mo", 0.5065, 0.3266, 0.0553], ["S", 0.173, 0.993, 0.999], ["S", 0.1725, 0.9928, 0.1107], ["Mo", 0.6728, 0.6601, 0.0555], ["S", 0.3401, 0.3267, 0.9993], ["S", 0.3397, 0.3268, 0.1113], ["Mo", 0.8391, 0.9924, 0.0551], ["S", 0.5063, 0.6595, 0.9992], ["S", 0.5061, 0.661, 0.1111], ["Mo", 0.673, 0.1585, 0.0557], ["S", 0.3395, 0.8261, 0.9989], ["S", 0.3395, 0.826, 0.1108], ["Mo", 0.8402, 0.4926, 0.0558], ["S", 0.5073, 0.1602, 0.9994], ["S", 0.5056, 0.1595, 0.1112], ["Mo", 0.0056, 0.8255, 0.0551], ["S", 0.6751, 0.494, 0.0003], ["S", 0.6724, 0.4932, 0.1116], ["Mo", 0.0065, 0.326, 0.0558], ["S", 0.6731, 0.9933, 0.9992], ["S", 0.6727, 0.9913, 0.1112], ["O", 0.3343, 0.5552, 0.3621], ["O", 0.2558, 0.7897, 0.5834], ["B", 0.342, 0.1038, 0.2235], ["O", 0.9427, 0.9464, 0.6083], ["O", 0.7243, 0.1736, 0.7318], ["O", 0.4445, 0.3923, 0.6553], ["B", 0.647, 0.4009, 0.8825], ["O", 0.0014, 0.0828, 0.2393], ["O", 0.949, 0.7018, 0.8075], ["O", 0.1575, 0.0477, 0.8557], ["O", 0.1083, 0.137, 0.689], ["B", 0.029, 0.758, 0.4662], ["O", 0.348, 0.5505, 0.8281], ["B", 0.148, 0.805, 0.3868], ["O", 0.3869, 0.126, 0.828], ["B", 0.126, 0.7582, 0.5991], ["B", 0.6437, 0.9121, 0.8257], ["O", 0.6345, 0.3637, 0.6783], ["B", 0.9375, 0.6841, 0.2283], ["O", 0.1532, 0.367, 0.6943], ["O", 0.9286, 0.4244, 0.6668], ["Ti", 0.1821, 0.5716, 0.3743], ["O", 0.4785, 0.2134, 0.2297], ["O", 0.6915, 0.9306, 0.872], ["O", 0.9758, 0.0215, 0.3897], ["B", 0.5053, 0.4898, 0.6198], ["O", 0.6129, 0.3873, 0.4135], ["O", 0.1152, 0.9885, 0.2865], ["O", 0.1111, 0.4, 0.8138], ["O", 0.5453, 0.6468, 0.8756], ["O", 0.0805, 0.8498, 0.587], ["B", 0.9209, 0.3536, 0.4304], ["O", 0.2357, 0.1334, 0.2222], ["O", 0.092, 0.5516, 0.318], ["O", 0.3803, 0.2008, 0.4711], ["O", 0.5245, 0.7901, 0.8141], ["B", 0.1825, 0.4628, 0.2372], ["B", 0.8158, 0.7291, 0.3579], ["O", 0.9151, 0.8745, 0.8468], ["Ti", 0.7503, 0.2923, 0.6803], ["O", 0.0081, 0.6648, 0.7299], ["B", 0.8364, 0.9328, 0.4017], ["Ti", 0.2172, 0.0675, 0.7073], ["B", 0.8318, 0.3455, 0.8785], ["B", 0.0475, 0.5482, 0.655], ["O", 0.7359, 0.3179, 0.2353], ["O", 0.6743, 0.5685, 0.5101], ["B", 0.2494, 0.0789, 0.8185], ["B", 0.0075, 0.2062, 0.2292], ["O", 0.883, 0.2066, 0.2233], ["O", 0.8892, 0.2176, 0.4351], ["O", 0.2326, 0.1506, 0.3981], ["O", 0.6244, 0.9966, 0.5714], ["O", 0.6579, 0.6863, 0.7059], ["O", 0.5416, 0.4024, 0.9064], ["Ti", 0.3012, 0.8333, 0.5199], ["O", 0.9071, 0.8047, 0.7087], ["O", 0.0358, 0.6378, 0.6235], ["B", 0.7646, 0.2073, 0.2257], ["B", 0.5971, 0.2086, 0.2282], ["O", 0.136, 0.3247, 0.2272], ["B", 0.655, 0.0829, 0.7674], ["O", 0.3161, 0.5486, 0.2516], ["O", 0.6842, 0.1756, 0.6292], ["O", 0.4888, 0.5436, 0.3031], ["B", 0.7787, 0.7464, 0.7316], ["B", 0.4658, 0.1445, 0.4792], ["O", 0.5871, 0.2935, 0.7841], ["B", 0.0584, 0.8833, 0.3192], ["O", 0.4107, 0.0149, 0.4995], ["O", 0.4005, 0.1805, 0.6925], ["O", 0.954, 0.4451, 0.8991], ["O", 0.5173, 0.5616, 0.2184], ["O", 0.7023, 0.4788, 0.8405], ["O", 0.8371, 0.7337, 0.5646], ["Ti", 0.9566, 0.2267, 0.8093], ["O", 0.7657, 0.7998, 0.3846], ["B", 0.9224, 0.6122, 0.769], ["B", 0.8069, 0.0927, 0.4568], ["O", 0.1737, 0.5842, 0.6759], ["O", 0.7716, 0.7488, 0.7809], ["B", 0.8798, 0.7748, 0.8123], ["B", 0.0943, 0.0846, 0.4153], ["O", 0.1563, 0.8642, 0.3431], ["B", 0.1142, 0.0653, 0.2491], ["O", 0.8383, 0.087, 0.6148], ["B", 0.2393, 0.5028, 0.7966], ["B", 0.4963, 0.7203, 0.513], ["B", 0.0214, 0.785, 0.7093], ["O", 0.5275, 0.0562, 0.7862], ["O", 0.0102, 0.8065, 0.2034], ["O", 0.5543, 0.6303, 0.6275], ["O", 0.5174, 0.4489, 0.5746], ["O", 0.8294, 0.268, 0.8396], ["O", 0.0918, 0.514, 0.2339], ["O", 0.1203, 0.0968, 0.4653], ["B", 0.6995, 0.4161, 0.7981], ["B", 0.9531, 0.8414, 0.5866], ["O", 0.8247, 0.3968, 0.4359], ["B", 0.8337, 0.962, 0.623], ["B", 0.6306, 0.4996, 0.3875], ["O", 0.0014, 0.6515, 0.2644], ["B", 0.4402, 0.5483, 0.258], ["O", 0.2288, 0.746, 0.3958], ["O", 0.629, 0.8347, 0.516], ["O", 0.7068, 0.325, 0.8985], ["O", 0.9824, 0.1135, 0.8515], ["B", 0.8072, 0.6737, 0.5198], ["O", 0.7645, 0.9722, 0.4311], ["B", 0.6451, 0.7241, 0.6597], ["O", 0.0534, 0.4473, 0.4156], ["B", 0.7151, 0.0878, 0.6053], ["O", 0.7985, 0.5974, 0.2183], ["O", 0.9176, 0.799, 0.3244], ["B", 0.4994, 0.159, 0.7991], ["O", 0.6232, 0.0974, 0.2196], ["O", 0.8119, 0.4786, 0.7665], ["O", 0.7541, 0.5873, 0.3638], ["O", 0.0548, 0.8058, 0.4195], ["B", 0.6721, 0.9701, 0.5292], ["O", 0.7198, 0.8619, 0.6474], ["O", 0.9909, 0.1928, 0.7486], ["B", 0.1909, 0.5001, 0.7079], ["O", 0.3855, 0.7373, 0.5015], ["B", 0.4741, 0.6653, 0.8385], ["B", 0.4932, 0.3114, 0.6751], ["O", 0.6057, 0.2181, 0.4674], ["O", 0.2558, 0.5547, 0.7511], ["O", 0.7167, 0.015, 0.7908], ["B", 0.0197, 0.0117, 0.8508], ["O", 0.5154, 0.5158, 0.3856], ["O", 0.4712, 0.5882, 0.5216], ["O", 0.3121, 0.9686, 0.2172], ["B", 0.445, 0.539, 0.3499], ["O", 0.8981, 0.7177, 0.4822], ["B", 0.0626, 0.5734, 0.2723], ["O", 0.7675, 0.0841, 0.5037], ["O", 0.1288, 0.7525, 0.4932], ["B", 0.2594, 0.1571, 0.448], ["O", 0.2006, 0.063, 0.7723], ["B", 0.5561, 0.5378, 0.5357], ["B", 0.6815, 0.3355, 0.4392], ["O", 0.1454, 0.8837, 0.6907], ["B", 0.0832, 0.2335, 0.7108], ["H", 0.7683, 0.5048, 0.2314], ["H", 0.1104, 0.8496, 0.2093], ["H", 0.6106, 0.5757, 0.224], ["H", 0.3921, 0.9549, 0.2173], ["H", 0.5221, 0.4739, 0.894], ["H", 0.0356, 0.4567, 0.882], ["H", 0.6258, 0.735, 0.8853], ["H", 0.7857, 0.0089, 0.876]]}, "structure_after_r2scan": {"lattice_angstrom": [[11.0, 0.0, 0.0], [-5.5, 9.526, 0.0], [0.0, 0.0, 27.763]], "sites_fractional": [["Mo", 0.1723, 0.62, 0.0548], ["S", 0.8386, 0.2862, 0.9996], ["S", 0.8388, 0.2855, 0.1119], ["Mo", 0.3388, 0.9532, 0.0545], ["S", 0.0047, 0.6194, 0.9991], ["S", 0.0068, 0.6205, 0.1116], ["Mo", 0.1729, 0.1205, 0.0546], ["S", 0.8388, 0.7862, 0.9987], ["S", 0.8387, 0.7869, 0.1114], ["Mo", 0.3394, 0.4535, 0.0544], ["S", 0.0057, 0.1203, 0.9986], ["S", 0.0064, 0.1197, 0.1112], ["Mo", 0.5058, 0.7867, 0.0543], ["S", 0.1716, 0.4529, 0.9985], ["S", 0.1736, 0.454, 0.111], ["Mo", 0.5057, 0.2869, 0.0548], ["S", 0.1716, 0.9528, 0.9984], ["S", 0.1727, 0.9539, 0.1106], ["Mo", 0.6724, 0.6201, 0.0552], ["S", 0.3395, 0.2867, 0.9983], ["S", 0.3392, 0.2874, 0.111], ["Mo", 0.8391, 0.9532, 0.0549], ["S", 0.5066, 0.62, 0.9982], ["S", 0.505, 0.6207, 0.1105], ["Mo", 0.6722, 0.1194, 0.0552], ["S", 0.3385, 0.7864, 0.9982], ["S", 0.3397, 0.787, 0.1108], ["Mo", 0.8394, 0.4531, 0.0559], ["S", 0.5063, 0.1204, 0.9985], ["S", 0.5047, 0.1196, 0.1108], ["Mo", 0.0053, 0.7864, 0.0552], ["S", 0.6749, 0.4539, 1.0], ["S", 0.6711, 0.4527, 0.1117], ["Mo", 0.0058, 0.2865, 0.0553], ["S", 0.6732, 0.9542, 0.9985], ["S", 0.6721, 0.9521, 0.1111], ["O", 0.3421, 0.5553, 0.3625], ["O", 0.2519, 0.8236, 0.5821], ["B", 0.3397, 0.0816, 0.2223], ["O", 0.9411, 0.9875, 0.6024], ["O", 0.7454, 0.2214, 0.7371], ["O", 0.4491, 0.4402, 0.6751], ["B", 0.6602, 0.4355, 0.8812], ["O", 0.0024, 0.0683, 0.2421], ["O", 0.979, 0.7462, 0.81], ["O", 0.1837, 0.1538, 0.8501], ["O", 0.1297, 0.1631, 0.685], ["B", 0.9996, 0.7353, 0.4674], ["O", 0.3156, 0.5707, 0.8219], ["B", 0.1179, 0.7694, 0.3888], ["O", 0.4047, 0.2029, 0.8218], ["B", 0.1229, 0.7941, 0.5985], ["B", 0.6316, 0.9205, 0.8184], ["O", 0.6453, 0.4111, 0.6819], ["B", 0.9304, 0.663, 0.2314], ["O", 0.1272, 0.3737, 0.685], ["O", 0.9284, 0.462, 0.6666], ["Ti", 0.1778, 0.5483, 0.3745], ["O", 0.4753, 0.1929, 0.229], ["O", 0.6927, 0.9275, 0.8616], ["O", 0.9642, 0.0064, 0.3956], ["B", 0.5059, 0.5303, 0.637], ["O", 0.6225, 0.3738, 0.4073], ["O", 0.1225, 0.9803, 0.2894], ["O", 0.0853, 0.4171, 0.7972], ["O", 0.5144, 0.6547, 0.8687], ["O", 0.0769, 0.8849, 0.5864], ["B", 0.9239, 0.3213, 0.4278], ["O", 0.2317, 0.1091, 0.2212], ["O", 0.0861, 0.5256, 0.3191], ["O", 0.3934, 0.1943, 0.4571], ["O", 0.506, 0.8048, 0.8072], ["B", 0.1821, 0.4491, 0.2373], ["B", 0.8105, 0.7206, 0.3574], ["O", 0.9763, 0.9328, 0.8507], ["Ti", 0.7551, 0.3323, 0.684], ["O", 0.0502, 0.7083, 0.7342], ["B", 0.8283, 0.9106, 0.4091], ["Ti", 0.2342, 0.0946, 0.7083], ["B", 0.8278, 0.3559, 0.8747], ["B", 0.0482, 0.5797, 0.6513], ["O", 0.7327, 0.2994, 0.2371], ["O", 0.6577, 0.5699, 0.5243], ["B", 0.2647, 0.143, 0.8153], ["B", 0.007, 0.191, 0.2315], ["O", 0.883, 0.1913, 0.2264], ["O", 0.8878, 0.1883, 0.441], ["O", 0.2133, 0.1882, 0.4029], ["O", 0.6176, 0.0241, 0.579], ["O", 0.69, 0.7406, 0.7133], ["O", 0.5551, 0.4392, 0.9042], ["Ti", 0.2856, 0.8346, 0.5179], ["O", 0.9341, 0.8282, 0.7064], ["O", 0.0335, 0.6752, 0.624], ["B", 0.7631, 0.1904, 0.2265], ["B", 0.5955, 0.19, 0.2277], ["O", 0.1355, 0.3098, 0.2294], ["B", 0.6535, 0.1193, 0.7677], ["O", 0.3164, 0.5371, 0.2499], ["O", 0.6799, 0.2075, 0.6355], ["O", 0.4888, 0.535, 0.3022], ["B", 0.8193, 0.8005, 0.7341], ["B", 0.4708, 0.1327, 0.4704], ["O", 0.6136, 0.3485, 0.78], ["B", 0.0538, 0.8745, 0.3213], ["O", 0.4097, 0.0084, 0.4944], ["O", 0.4196, 0.2199, 0.7007], ["O", 0.952, 0.433, 0.8981], ["O", 0.5241, 0.5616, 0.2181], ["O", 0.7266, 0.5212, 0.841], ["O", 0.8326, 0.7669, 0.5647], ["Ti", 0.9327, 0.2428, 0.7963], ["O", 0.7585, 0.7832, 0.3879], ["B", 0.9555, 0.6588, 0.7716], ["B", 0.8003, 0.0692, 0.465], ["O", 0.1759, 0.601, 0.6652], ["O", 0.8307, 0.8306, 0.7822], ["B", 0.929, 0.8365, 0.8147], ["B", 0.0869, 0.0734, 0.4182], ["O", 0.1424, 0.8486, 0.3487], ["B", 0.1153, 0.0497, 0.2502], ["O", 0.8387, 0.1268, 0.6184], ["B", 0.2206, 0.5184, 0.7855], ["B", 0.4712, 0.7183, 0.5236], ["B", 0.0533, 0.8163, 0.7087], ["O", 0.5291, 0.1046, 0.7838], ["O", 0.0066, 0.7868, 0.2078], ["O", 0.5567, 0.6721, 0.6404], ["O", 0.5144, 0.4769, 0.5937], ["O", 0.8156, 0.2891, 0.8317], ["O", 0.0907, 0.5001, 0.2345], ["O", 0.1321, 0.0382, 0.4612], ["B", 0.7255, 0.4661, 0.7975], ["B", 0.9499, 0.8769, 0.5845], ["O", 0.8298, 0.3683, 0.4243], ["B", 0.8392, 0.0031, 0.6238], ["B", 0.6301, 0.4847, 0.3829], ["O", 0.9899, 0.6259, 0.2682], ["B", 0.4429, 0.5422, 0.2568], ["O", 0.1997, 0.7118, 0.3987], ["O", 0.5976, 0.8375, 0.5303], ["O", 0.7092, 0.3487, 0.8951], ["O", 0.9636, 0.1423, 0.8426], ["B", 0.7918, 0.6788, 0.5258], ["O", 0.7613, 0.9418, 0.4441], ["B", 0.6616, 0.7704, 0.6682], ["O", 0.0593, 0.4082, 0.4143], ["B", 0.7116, 0.1206, 0.6108], ["O", 0.7918, 0.5783, 0.2206], ["O", 0.9117, 0.799, 0.3245], ["B", 0.5143, 0.2178, 0.7949], ["O", 0.6234, 0.0808, 0.2182], ["O", 0.8389, 0.5305, 0.7663], ["O", 0.7501, 0.5785, 0.3589], ["O", 0.0103, 0.7522, 0.4185], ["B", 0.6548, 0.9771, 0.5389], ["O", 0.7365, 0.9042, 0.652], ["O", 0.9796, 0.1893, 0.7393], ["B", 0.1848, 0.5103, 0.6972], ["O", 0.3586, 0.7236, 0.5059], ["B", 0.447, 0.6787, 0.8319], ["B", 0.5039, 0.3557, 0.6858], ["O", 0.6107, 0.1974, 0.4585], ["O", 0.2568, 0.5638, 0.7394], ["O", 0.6988, 0.0313, 0.7856], ["B", 0.0401, 0.0763, 0.8476], ["O", 0.5109, 0.4936, 0.3835], ["O", 0.4548, 0.5908, 0.5348], ["O", 0.3107, 0.9466, 0.2167], ["B", 0.4458, 0.5287, 0.349], ["O", 0.872, 0.6968, 0.4864], ["B", 0.056, 0.5518, 0.2735], ["O", 0.7574, 0.0765, 0.5104], ["O", 0.1105, 0.7534, 0.4943], ["B", 0.2614, 0.1477, 0.4433], ["O", 0.2025, 0.0784, 0.7724], ["B", 0.5452, 0.5497, 0.5511], ["B", 0.6884, 0.3147, 0.43], ["O", 0.1737, 0.9159, 0.6875], ["B", 0.0774, 0.2431, 0.7038], ["H", 0.7599, 0.4847, 0.2333], ["H", 0.1067, 0.8269, 0.2131], ["H", 0.6167, 0.5733, 0.2236], ["H", 0.3914, 0.9339, 0.2144], ["H", 0.5291, 0.5044, 0.8903], ["H", 0.0319, 0.4368, 0.8824], ["H", 0.5988, 0.7405, 0.8781], ["H", 0.7866, 0.0079, 0.8649]]}, "definitions": "The barrier for holes is the channel's valence edge less the insulator's, and that for electrons is the insulator's conduction edge less the channel's. By our own rule, the glass's valence edge passes over one filled level for every 20 anions, which in oxides usually puts it 0.2 to 0.7 eV under the highest, and with nitrogen can put it further. Its conduction edge passes over up to as many empty levels that are spread over fewer than ten atoms.", "run_times": ["r²SCAN and HSE06 on the channel in our DFT code, 2 runs (3 to 12 atoms): 8 to 30 s each on 16 vCPUs (AMD EPYC, Intel Xeon).", "melt, quench and vibrations of the glass with PET-MAD, 6 runs (130 atoms): 2,050 to 2,421 s each on 4 vCPUs (Intel Xeon).", "r²SCAN relaxation of the glass in our DFT code, 6 runs (130 atoms): 234 to 874 s each on 16 vCPUs (AMD EPYC).", "levels of the glass in our DFT code, once with HSE06 and twice with dielectric-dependent PBE0, 6 runs (130 atoms): 256 to 439 s each on 16 vCPUs (AMD EPYC).", "melt and quench of the film with PET-MAD, 16 runs (152 atoms): 2,511 to 3,055 s each on 4 vCPUs (AMD EPYC).", "relaxation of the sheet on the film with PET-MAD and D3, 16 runs (188 atoms): 616 to 870 s each on 4 vCPUs (AMD EPYC).", "r²SCAN+rVV10 relaxation of the stack in our DFT code, 16 runs (188 atoms): 75 to 127 s each on 16 vCPUs (AMD EPYC, Intel Xeon)."]}